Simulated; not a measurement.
{"film": "amorphous In–Ga–Zn oxide (In:Ga:Zn = 5:1:3)", "defect": "one added H", "method": "Plane-wave PAW DFT in VASP 6.6.1, with the potentials In_d, Ga_d_GW, Zn, O and H, at 450 eV, in a periodic amorphous cell of about 72 metal atoms, made self-consistent at the one k-point (¼, ¼, ¼). Each run begins with a rough one in PBEsol, which in a charged cell gives a BRMIX warning, as it starts from neutral atoms. Every run is a single point at a structure that r²SCAN relaxed in our DFT code, in a cell that a learned potential had quenched. A defect's structure is a minimum from a search about one site. It needn't be the lowest there, nor its charge the stable one. The cell has one defect for about 100 O, and a uniform background cancels any charge. Its O are matched to the perfect film's by the least movement, which also names any vacant site, and a distance from the defect is from the nearest of that site and its H. The O K edge is the absorption of X-rays by one O's 1s electron, in the dipole approximation, as the mean of three polarisations. The cell is made self-consistent, without spin, with a whole 1s electron or half of one taken from that O and from the cell, in the meta-GGA r²SCAN or LAK. With that density held, the empty levels are found at four special k-points. A line's energy is its level, plus the cost in total energy of the whole hole in the same functional, plus one constant for each method, which puts crystalline ZnO's highest peak at 537.6 eV, the median of seven published spectra, which span 1.1 eV. Lines are Gaussians, 1 eV wide at half height, and there are no vibrations or excitations of a second electron. Everything is for 528 to 548 eV. The edge is where the cross-section first reaches 0.25 Mb, the mean energy is weighted by it, and a peak is a maximum that stands out by 3% of the highest. An initial-state shift is the depth of r²SCAN's 1s level with no hole, less the mean in the perfect cell. For that, the levels of the half of the atoms that lie furthest from the defect are aligned with the perfect cell's. The O is the hydroxyl's, or at a vacancy the one within 4 Å whose level the vacancy changes most, up or down. It's compared with the O at the same site of the perfect film. A film's spectrum would be the mean over all its O. The initial-state shifts aren't corrected for the charged defect's periodic images or background. In, Ga and Zn count as bonded to O within 2.65, 2.35 and 2.5 Å, and to H within 2.45, 2.2 and 2.25, and H to O within 1.3.", "film's_making": "The film is modelled by 6 cubic, periodic and stoichiometric cells of 168 atoms, with no surface and no hydrogen of their own. A learned potential cooled each from a melt, at 10 K/ps from 1,900 to 700 K, at no pressure. 2 more of this film's cells were dropped for beginning to crystallise. r²SCAN relaxed the cells to zero pressure, though a cube keeps a shear stress of about 1 GPa, and aged them: it put a vacancy (neutral, and +2) or a proton at each O, or a hydride beside each metal atom, relaxed, undid that and relaxed again, and kept any form that was over 0.04 eV lower with no O–O or metal–metal bond. A wider search can still find lower ones. A sputtered or ALD film isn't made so, and its structure may differ.", "known_errors": "At three sites in r²SCAN with a whole hole, a 3×3×3 mesh in place of the four k-points changed the cross-section by 1% on average, and moved the edge and peaks by at most 0.1 eV, though a faint peak can come or go. No larger cell was tried, and no second code has repeated a spectrum.", "lab_check": "Six measured peaks of crystalline β-Ga₂O₃, In₂O₃ and Mg(OH)₂ were compared with our nearest ones. On the scale that we had fixed beforehand, from the highest peaks of ZnO and MgO, r²SCAN's with a whole hole were 1.0 eV off on average, or 30% of the peaks' spacing, which misses our bar of 15%. That matched different peaks of MgO, so after seeing the spectra we set the scale here on ZnO alone. On it the miss is 0.5 eV (15%) with a whole hole in either functional, which is no fresh test. Half a hole does as well on the oxides, but gives no separate first peak in the hydroxide. The heights weren't checked, and we found no measured spectrum of a film like these or of a defect.", "series": "O K edges: added H atoms in amorphous In–Ga–Zn oxide (In:Ga:Zn = 5:1:3)", "cell": {"name": "cell 3, site 164", "atoms_with_no_defect": "In40 Ga8 Zn24 O96", "side_Å": 12.96, "film's_density_g/cm³": 6.31}, "charge": "+1", "hydrogen_is": "a hydroxyl", "atoms_within_4_Å_of_the_defect_or_described_below,_by_their_numbers_in_this_cell,_xyz_in_Å": "H 168: 0.00 0.00 0.00; O 131: 0.51 -0.85 0.12; O 155: -1.09 1.19 0.25; Zn 65: -1.61 0.30 -1.61; In 29: -1.14 -1.99 1.14; O 101: -2.37 -1.16 -0.28; In 21: 2.16 -0.46 1.53; O 113: -0.03 1.34 -2.38; In 7: -1.09 1.13 2.36; In 28: -0.31 2.78 -0.72; O 84: 1.03 1.21 2.46; In 17: 1.46 -2.62 -1.14; O 104: -0.81 -0.97 2.96; O 164: 3.08 -1.60 -0.10; Zn 69: 1.55 0.33 -3.11; O 111: -0.13 -3.55 0.10; O 140: 3.28 1.20 0.96; O 72: 1.72 -2.51 2.04; O 139: 1.65 3.34 -0.23; Zn 51: 2.12 2.61 1.64; O 85: -2.03 -0.99 -3.09; In 26: -3.80 0.31 0.37; Zn 62: 3.03 2.20 -0.85; O 102: -3.13 0.75 2.26; O 166: 2.48 -1.48 -2.67; O 135: -3.43 1.27 -1.56", "O": "atom 131", "is": "a hydroxyl's O", "neighbours_(and_how_many_O_each_metal_has)": "In at 2.21 Å (6 O), In at 2.25 Å (5 O), In at 2.37 Å (6 O); H at 1.000 Å", "from_the_defect_Å": 1.0, "in_the_perfect_film": "Zn at 1.99 Å (5 O), In at 2.16 Å (5 O), In at 2.18 Å (6 O), In at 2.28 Å (5 O)", "moved_from_there_Å": 0.32, "initial-state_shift_in_r²SCAN_eV": 0.41, "of_which_the_change_from_the_perfect_film_eV": 0.6, "absorption_in_the_perfect_film": {"cross-section_in_Mb_at_every_0.5_eV_from_528_eV": {"r²SCAN, whole hole": "0.00 0.00 0.00 0.00 0.01 0.03 0.10 0.27 0.57 0.91 0.91 0.67 0.60 0.66 0.71 0.69 0.62 0.58 0.64 0.70 0.73 0.76 0.72 0.71 0.71 0.63 0.57 0.55 0.48 0.38 0.32 0.32 0.32 0.29 0.27 0.30 0.32 0.33 0.36 0.37 0.35", "r²SCAN, half a hole": "0.00 0.00 0.00 0.01 0.03 0.08 0.16 0.31 0.62 0.90 0.90 0.76 0.70 0.78 0.84 0.78 0.67 0.67 0.73 0.76 0.80 0.84 0.87 0.91 0.86 0.80 0.79 0.75 0.60 0.47 0.43 0.43 0.37 0.33 0.33 0.34 0.36 0.39 0.41 0.39 0.36", "LAK, whole hole": "0.00 0.00 0.00 0.00 0.01 0.03 0.11 0.29 0.59 0.91 0.86 0.67 0.62 0.67 0.70 0.66 0.58 0.54 0.60 0.67 0.70 0.73 0.69 0.67 0.68 0.60 0.55 0.54 0.49 0.39 0.32 0.31 0.32 0.29 0.27 0.30 0.32 0.33 0.35 0.35 0.33"}, "peaks_in_eV_(and_Mb)": {"r²SCAN, whole hole": "532.7 (0.97), 535.0 (0.72), 538.5 (0.76)", "r²SCAN, half a hole": "532.7 (0.93), 535.0 (0.84), 539.5 (0.91), 547.0 (0.41)", "LAK, whole hole": "532.7 (0.94), 534.9 (0.70), 538.5 (0.73)"}, "edge_eV": {"r²SCAN, whole hole": 531.46, "r²SCAN, half a hole": 531.34, "LAK, whole hole": 531.41}, "mean_energy_eV": {"r²SCAN, whole hole": 538.4, "r²SCAN, half a hole": 538.52, "LAK, whole hole": 538.38}}, "absorption_with_the_defect": {"cross-section_in_Mb_at_every_0.5_eV_from_528_eV": {"r²SCAN, whole hole": "0.00 0.00 0.00 0.00 0.00 0.00 0.00 0.01 0.04 0.13 0.32 0.61 0.79 0.69 0.55 0.52 0.61 0.73 0.76 0.72 0.79 0.94 1.06 1.07 1.06 1.04 0.86 0.64 0.58 0.58 0.52 0.44 0.40 0.38 0.37 0.35 0.33 0.33 0.36 0.39 0.41", "r²SCAN, half a hole": "0.00 0.00 0.00 0.00 0.00 0.00 0.01 0.04 0.09 0.18 0.38 0.63 0.76 0.68 0.53 0.51 0.60 0.67 0.63 0.58 0.60 0.71 0.88 1.04 1.16 1.25 1.13 0.94 0.92 0.92 0.78 0.67 0.59 0.53 0.49 0.44 0.40 0.41 0.45 0.48 0.50", "LAK, whole hole": "0.00 0.00 0.00 0.00 0.00 0.00 0.00 0.01 0.04 0.12 0.29 0.55 0.77 0.73 0.60 0.55 0.61 0.72 0.76 0.71 0.75 0.90 1.01 1.03 1.03 1.00 0.88 0.66 0.56 0.56 0.52 0.46 0.41 0.39 0.37 0.36 0.33 0.32 0.35 0.39 0.40"}, "peaks_in_eV_(and_Mb)": {"r²SCAN, whole hole": "534.0 (0.80), 536.8 (0.76), 539.3 (1.08)", "r²SCAN, half a hole": "534.0 (0.76), 536.5 (0.67), 540.5 (1.25)", "LAK, whole hole": "534.1 (0.78), 536.9 (0.76), 539.6 (1.03)"}, "edge_eV": {"r²SCAN, whole hole": 532.85, "r²SCAN, half a hole": 532.71, "LAK, whole hole": 532.92}, "mean_energy_eV": {"r²SCAN, whole hole": 539.56, "r²SCAN, half a hole": 540.06, "LAK, whole hole": 539.58}}, "change_from_the_perfect_film_eV": {"edge": {"r²SCAN, whole hole": 1.39, "r²SCAN, half a hole": 1.36, "LAK, whole hole": 1.51}, "mean energy": {"r²SCAN, whole hole": 1.16, "r²SCAN, half a hole": 1.53, "LAK, whole hole": 1.2}}, "run_times": ["r²SCAN ground state, with core levels and field gradients, in VASP, 2 runs (168 to 169 atoms): 543 to 805 s each on 16 vCPUs (Intel Xeon).", "r²SCAN single point with a core hole, and its absorption at that density, in VASP, 2 runs (168 to 169 atoms): 2,603 to 2,881 s each on 16 vCPUs (AMD EPYC).", "r²SCAN single point with half a core hole, and its absorption at that density, in VASP, 2 runs (168 to 169 atoms): 2,067 to 2,209 s each on 16 vCPUs (AMD EPYC, Intel Xeon).", "LAK single point with a core hole, and its absorption at that density, in VASP, 2 runs (168 to 169 atoms): 2,580 to 3,099 s each on 16 vCPUs (AMD EPYC).", "LAK ground state, with core levels and field gradients, in VASP, 2 runs (168 to 169 atoms): 601 to 2,947 s each on 16 vCPUs (AMD EPYC)."]}